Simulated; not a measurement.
{"formula": "Ca2EuP2", "space_group": "P-3m1", "property": "band gap", "method": {"name": "HSE06, without phonons or spin–orbit coupling", "program": "our DFT code", "known_error": "In our tests on three rock-salt chalcogenides of divalent europium, HSE06's gap was 1 to 1.5 eV narrower than the measured one, and we have no test on its other compounds."}, "notes": ["The least direct gap is taken within one spin.", "With divalent europium this gap depends on the code: VASP's is usually about 0.3 eV narrower than our DFT code's.", "HSE06 with spin–orbit coupling isn't set up here for magnets.", "The remaining notes are on the crystal's structure and ground state.", "r²SCAN can make the volume of a compound of divalent Eu 5% too small."], "caution": "The crystal's structure or ground state is in some doubt; see the notes after the results.", "values": {"band_gap_eV": 1.25, "gap_type": "indirect", "valence_top_at": "Γ", "conduction_bottom_at": "M", "least_direct_gap_eV": 1.5, "least_direct_gap_at": "M", "band_gap_with_spin_orbit_eV": null}, "structure": {"cell": {"a": 4.656, "c": 7.251}, "sites": [["Ca", "2d", "1/3", "2/3", 0.3499], ["Eu", "1a", 0, 0, 0], ["P", "2d", "1/3", "2/3", 0.7647]], "relaxed_in": "r²SCAN+rVV10", "starting_structure": "a guess, made by putting other elements into another crystal's structure, and relaxing or resizing it with learned potentials"}, "ground_state": {"method": "r²SCAN+rVV10", "program": "our DFT code", "energy_above_hull_meV_per_atom": 25, "band_gap_eV": 0.0, "magnetic_order": "ferromagnetic", "kind_of_order_is_decided_in_this_method": false}, "notes_on_the_results": {"notes": ["Both edges belong to the majority spin.", "The structure was relaxed as a metal's, since r²SCAN+rVV10 leaves it no gap.", "The remaining notes are on the crystal's structure and ground state.", "The magnetic order is undecided, since the lowest states are too close to rank with confidence.", "r²SCAN puts europium's filled 4f states too high, which often closes a gap, and then makes its magnetic order unreliable. In that functional the crystal's electrons nearly fill whole bands, so the real one may well be a semiconductor.", "r²SCAN+rVV10 can choose the wrong magnetic order in a metal."]}, "run_times": {"this_property": ["Our DFT code, HSE06 single point (5 atoms, 144 k-points, spin-polarised): 15 s on 16 vCPUs (AMD EPYC)."]}}